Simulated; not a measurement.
{"formula": "DyBi2O4I", "space_group": "P4/mmm", "property": "point defect", "of": {"defect": "O vacancy"}, "method": {"name": "r²SCAN supercell at one k-point, searched from several starting structures in PBEsol, corrected for its size, and set against HSE06's band edges", "program": "VASP 6.6.1, with our DFT code for the band edges and the permittivity, and pydefect 0.10.1 for the correction", "known_error": "Seven anion vacancies' levels were 0.6 eV from measured ones on average; formation energies were 0.5 eV off for Schottky and Frenkel pairs, nearly all in halides, and a like calculation of neutral oxygen vacancies was 0.8 eV off."}, "notes": ["Charges from +2 to 0 were calculated, in a supercell of 64 atoms whose images lie 11.1 Å apart. There, at one mean-value k-point, away from Γ, VASP relaxed six defect structures with PBEsol, and then, with r²SCAN, the best at each charge that the defect held. A relaxation stops, often at its first step in the second functional, once it is predicted to gain under 4 meV more in the first or 8 meV in the second, and that gain is counted. One that runs out of steps may have up to 50 meV left. The size correction (after Kumagai and Oba) uses a static permittivity of 18 to 29 by axis.", "The competing phases have Dy only as trivalent, so a real phase with another valence could raise the defect's least cost.", "The remaining notes are on the crystal's structure and ground state.", "Dy is calculated as trivalent, with its 4f electrons held in the core, so their moment and levels are left out. Its PAW file is pslibrary's, regenerated with an added f projector that was set by agreement with VASP.", "The gap in r²SCAN is typically 20 to 30% too narrow, by our tests.", "With spin–orbit coupling a gap in r²SCAN is usually too narrow, so it needn't be nearer the real one than the gap without.", "The ground state's values with spin–orbit coupling are our DFT code's without it, plus the changes that VASP finds in r²SCAN, since our DFT code can't add it with our PAW files that hold 4f electrons in the core."], "caution": "Some of these results are doubtful; see the notes after them.", "structure": {"cell": {"a": 3.907, "c": 9.677}, "sites": [["Dy", "1a", 0, 0, 0], ["Bi", "2h", 0.5, 0.5, 0.2543], ["O", "4i", 0, 0.5, 0.1414], ["I", "1b", 0, 0, 0.5]], "relaxed_in": "r²SCAN", "starting_structure": "a measured one from the Crystallography Open Database"}, "values": {"host_band_gap_eV": 2.17, "stable_charges": null, "transition_levels": [{"charges": "+2/+1", "above_valence_band_eV": null, "below_conduction_band_eV": null}, {"charges": "+1/0", "above_valence_band_eV": null, "below_conduction_band_eV": null}], "formation_energy_with_fermi_level_at_valence_band_top_eV": {"+2": -1.99, "+1": null, "0": 1.75}, "formation_energy_with_fermi_level_in_mid_gap_eV": null, "growth_for_these_energies": {"favours_the_defect": "most", "chemical_potentials_from_elements_at_0_K_eV": {"O": -2.41}, "in_equilibrium_with": ["elemental Bi", "I₂ gas at 1000 K and 1 bar", "solid Dy₂O₃ from the Materials Project"]}, "opposite_growth": {"chemical_potentials_from_elements_at_0_K_eV": {"O": -1.1}, "in_equilibrium_with": ["O₂ gas at 1000 K and 1 bar"], "adds_to_formation_energy_eV": 1.31}, "unpaired_electrons": {"+2": 0, "+1": 1, "0": 0}}, "ground_state": {"method": "r²SCAN", "program": "our DFT code", "energy_above_hull_meV_per_atom": 0, "magnetic_order_without_4f_moments": "none"}, "notes_on_the_results": {"notes": ["Aligned by the mean electrostatic potential, HSE06's valence-band top lies 0.35 eV below r²SCAN's, and its conduction-band bottom 0.10 eV above r²SCAN's, whose gap is 1.72 eV with the supercell's settings. These values leave out spin–orbit coupling, which narrows the ground state's gap by 0.36 eV. The 4f electrons of Dy are held in the core, so any band edge, level or trapping that they would bring is left out. Unless it is said below, a deep level stays put while those edges move, so its depth changes by that edge's shift.", "The charges' crossing (+2/0) lies 1.87 eV above the valence-band top.", "At a charge of +2, its 2 nearest Bi (at first 2.24 Å away) move about 0.3 Å outwards, and its 2 nearest Dy (at first 2.39 Å away) move about 0.2 Å outwards. At a charge of 0, its 2 nearest Bi (at first 2.24 Å away) move about 0.15 Å inwards, and its 2 nearest Dy (at first 2.39 Å away) move about 0.15 Å outwards. At a charge of +1 the defect has the localised electron. 41% of its orbital is on one Bi, with 11% on another Bi nearby. The first Bi's 3 bonds to O, of 2.13 to 2.21 Å, lengthen by between 0.05 and 0.08 Å, and its 2 bonds to I, of 3.41 Å, lengthen by 0.27 Å. The Bi moves 0.30 Å relative to those neighbours.", "The following capture's numbers are only for information, and aren't settled, since the energy of one of its two charges isn't. At a charge of +1 the defect can capture a hole from the valence-band top, which frees 1.70 eV. The atoms then move, by 5.5 amu^½ Å in mass-weighted distance, and give 0.82 eV to phonons, so the emission peaks at 0.88 eV. Of that relaxation, 0.23 eV is the correction for the cell's size, mostly for the ions' polarisation beyond it. The motion and its forces are only those within the cell. By the forces that set off that motion, the phonons' mean energy is 32 meV, and so the Huang–Rhys factor is 25. That makes the band 0.38 eV wide at half its height in the cold, and 0.51 eV at 300 K. The two states' parabolas cross 0.24 eV up, which is the classical barrier to capture without light. Any error in HSE06's gap passes into these energies.", "No run was made at a negative charge, since the search stops where PBEsol shows no level of the defect's own for more electrons, so such a state isn't ruled out.", "At a charge of +1 the electron is loosely trapped. In our tests such ones came out up to 1.1 eV deeper than in HSE06, so that charge's energy and levels aren't settled. That charge may be the lowest in mid-gap, so the energy there isn't settled.", "These numbers aren't settled, and are only for information. The charges that came out stable are +2, +1 and 0. With the Fermi level at the valence-band top, the formation energy came out at −0.28 eV at a charge of +1. A localised carrier's energy is from an orbital of the distorted cell without it, and moves with its band edge from r²SCAN to HSE06. Counted from the valence-band top, the runs put the level (+2/+1) at 1.70 eV and the level (+1/0) at 2.03 eV. In mid-gap the formation energy came out at 0.18 eV.", "I₂ and O₂ are taken as no richer than at 1000 K and 1 bar, and all else is at 0 K. With the Fermi level less than 0.99 eV above the valence-band top its energy is below zero, so it would form until it had pushed the Fermi level back.", "The remaining notes are on the crystal's structure and ground state.", "The ground state's band edges weren't searched for again with spin–orbit coupling, so its gap with that may be too wide."]}, "run_times": {"this_property": ["Our DFT code, r²SCAN single point, 2 runs (8 atoms): 6 s (64 k-points) and 8 s (256 k-points) on 4 vCPUs (AMD EPYC).", "Our DFT code, HSE06 single point with band energies (8 atoms, 64 k-points, bands at 1 k-point): 21 s on 16 vCPUs (AMD EPYC).", "Our DFT code, r²SCAN single point with band energies (8 atoms, 128 k-points, bands at 4 k-points): 7 s on 4 vCPUs (AMD EPYC).", "Our DFT code, r²SCAN DFPT Γ-point phonons, permittivity and Born charges with their ground state (8 atoms, 100 k-points, 400-point k-mesh for the field's response in a reduced basis, 864-point k-mesh for the sum of the electric susceptibility): 1.9 min on 16 vCPUs (AMD EPYC).", "pydefect, finite-size charge corrections, 9 runs: 2 to 4 s each on 4 vCPUs (AMD EPYC), summing to 24 s.", "Its runs, timed or not, include those on the perfect crystal, and any on an element, but not those behind its hull of competing phases."]}}